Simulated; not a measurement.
{"formula": "ErTl", "space_group": "Pm-3m", "property": "optical response and colour of a metal", "method": {"name": "r²SCAN", "program": "our DFT code", "known_error": "In our tests on 21 metals, its reflectance near 633 nm missed the measured one by 4 percentage points in the median, but by 19 to 28 in copper, TiN and AuAl₂, and in an earlier test by 38 in VN."}, "notes": ["The spectrum is that of independent particles, without local fields or spin–orbit coupling. The free electrons' damping isn't calculated, but taken as 0.1 eV. The transitions between bands are smeared by 0.1 eV, and their lifetimes, which would smooth peaks and dips, are left out.", "A reflectance is a flat surface's at normal incidence, and the colour is that of its mirror reflection in daylight. They and ε are means over polarisations. The film is free-standing and has that mean ε, and the sunlight is AM1.5G. The sphere is far smaller than the wavelength, and a value for a range is a mean over photon energy. The dip is the lowest clear local minimum from 390 to 750 nm, and its place is only rough.", "The 4f electrons of Er are held in the core, so every transition from or to them is missing.", "The lowest plasmon is taken as the first energy at which ε₁ rises through zero with an ε₂ under 2, or under 5 if that zero is sharp. The strongest peak of energy loss can lie far higher. Over 8 eV ε₁ often grazes zero, so the plasmon can be many eV wide, and another zero could have counted. Its energy hasn't been tested against measurement.", "The remaining notes are on the crystal's structure and ground state.", "A real form can lie above another if it is made at high pressure or temperature. DFT can also misrank two forms, as r²SCAN puts rutile above anatase, and hcp Co above bcc.", "Er is calculated as trivalent, with its 4f electrons held in the core, so their moment and levels are left out. Its PAW file is pslibrary's, regenerated with an added f projector that was set by agreement with VASP.", "The ground state's values with spin–orbit coupling are our DFT code's without it, plus the changes that VASP finds in r²SCAN, since our DFT code can't add it with our PAW files that hold 4f electrons in the core."], "structure": {"cell": {"a": 3.737}, "sites": [["Er", "1a", 0, 0, 0], ["Tl", "1b", 0.5, 0.5, 0.5]], "relaxed_in": "r²SCAN", "starting_structure": "a calculated one from the Materials Project"}, "values": {"unscreened_plasma_energy_of_free_electrons_eV": 4.87, "lowest_plasmon_eV": 11.26, "interband_onset_eV": null, "reflectance_percent": {"450 nm": 66, "550 nm": 63, "633 nm": 62, "650 nm": 61}, "permittivity_at_633_nm": {"ε1": -5.1, "ε2": 26}, "dip_in_reflectance": {"wavelength_nm": 720, "reflectance_percent": 60}, "interband_ε2": {"0.5 eV": 17, "0.75 eV": 35, "1 eV": 48, "1.25 eV": 38, "1.5 eV": 28, "2 eV": 25, "3 eV": 9.9, "5 eV": 6.0}, "plasmonic_quality_−ε1/ε2_at_633_nm": 0.2, "colour_CIELAB": {"L*": 84, "a*": -1, "b*": -2, "C*": 2}, "sunlight_absorbed_by_an_opaque_piece_percent": 36, "daylight_through_a_10_nm_film_percent": 18, "absorption_of_a_small_sphere_in_water_um2_per_um3": {"400 to 700 nm": 15, "700 to 1350 nm": 4.3}, "mean_interband_ε2_from_800_to_2500_nm": 36}, "ground_state": {"method": "r²SCAN", "program": "our DFT code", "energy_above_hull_meV_per_atom": 20, "magnetic_order_without_4f_moments": "none"}, "notes_on_the_results": {"notes": ["The mean ε₁ first rises through zero at 0.70 eV, but with an ε₂ of 39 that is too damped to count as a plasmon. The lowest zero that is sharp, or has little loss, is the plasmon at 11.26 eV.", "Up to 8 eV, the mean ε₂ of the transitions between bands has local peaks of 48 at 1.0 eV and 8.5 at 5.3 eV. It is already over 1 at 0.3 eV, the lowest energy that is looked at, so no onset is given. A clear window, in which it stays under 1 just above the plasmon, is looked for only where the plasmon lies under 5 eV.", "Between 0.5 and 5 eV, a small sphere of it in water absorbs with its most prominent peak at 4.76 eV, where its cross-section for each volume is 78 μm² per μm³ and ε is −0.99 + 5.1i. The sphere's plasmon needs ε₁ near −3.5 and a small ε₂.", "The remaining notes are on the crystal's structure and ground state.", "The crystal's relaxation began in space group P4/mmm with 2 atoms in the primitive cell, and ended within 0.03 Å of the higher symmetry of space group Pm-3m.", "The crystal lies 20 meV per atom above another structure of this formula, one built by analogy with a form of ErGa, in space group Cmcm."]}, "run_times": {"this_property": ["Our DFT code, r²SCAN single point with independent-particle optics (2 atoms, 1,024 k-points, 21 empty bands): 97 s on 4 vCPUs (AMD EPYC)."]}}